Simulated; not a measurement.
{"formula": "BaV2TeO8", "space_group": "P2_1/c", "property": "point defect", "of": {"defect": "La on Ba's site"}, "method": {"name": "HSE06 supercell at one k-point, with the atoms held where r²SCAN left them after a search in PBEsol, and corrected for its size", "program": "VASP 6.6.1, with our DFT code for the band gap and the permittivities, and pydefect 0.10.1 for the correction"}, "notes": ["Charges from +1 to −1 were calculated, in a supercell of 96 atoms whose images lie 11.2 Å apart. There, at one mean-value k-point, away from Γ, VASP relaxed ten defect structures with PBEsol, and then, with r²SCAN, the best at each charge that the defect held. A relaxation stops, often at its first step in the second functional, once it is predicted to gain under 4 meV more in the first or 8 meV in the second, and that gain is counted. One that runs out of steps may have up to 50 meV left. The size correction (after Kumagai and Oba) uses a static permittivity of 8 to 21 by axis.", "Only the nearest neighbours are listed, so longer bonds may be left out.", "In such a compound of V, HSE06's gap may be too wide as well as too narrow, and the levels' depths err with it.", "The remaining notes are on the crystal's structure and ground state.", "In our tests on thirteen oxides of pentavalent V, the gap in r²SCAN was from 13% narrower than the measured one to 30% wider, and more often wider."], "caution": "Some of these results are doubtful; see the notes after them.", "values": {"host_band_gap_eV": 3.88, "stable_charges": [1, 0], "transition_levels": [{"charges": "+1/0", "above_valence_band_eV": 2.22, "below_conduction_band_eV": 1.66}]}, "structure": {"cell": {"a": 9.675, "b": 5.625, "c": 14.302, "beta": 111.8}, "sites": [["Ba", "4e", 0.2533, 0.1867, 0.161], ["V", "4e", 0.0185, 0.1508, 0.3649], ["V", "4e", 0.494, 0.1595, 0.4124], ["Te", "4e", 0.2161, 0.6666, 0.4079], ["O", "4e", 0.0674, 0.1277, 0.2662], ["O", "4e", 0.0749, 0.6202, 0.937], ["O", "4e", 0.1043, 0.0994, 0.941], ["O", "4e", 0.1638, 0.6712, 0.1733], ["O", "4e", 0.3457, 0.6126, 0.5439], ["O", "4e", 0.3626, 0.1372, 0.8595], ["O", "4e", 0.3737, 0.543, 0.9543], ["O", "4e", 0.487, -0.0103, 0.6807]], "relaxed_in": "r²SCAN", "starting_structure": "a measured one from the Crystallography Open Database"}, "ground_state": {"method": "r²SCAN", "program": "our DFT code", "energy_above_hull_meV_per_atom": 3, "magnetic_order": "none"}, "notes_on_the_results": {"notes": ["VASP then ran HSE06 on two of the defect's structures and on the perfect cell, with the atoms held. Those are the states that were stable in r²SCAN or might become so, with any other spin that lay lowest in PBEsol but that neither of the two could hold, and the hybrid hasn't tested any other charge. The valence-band top is the perfect cell's highest level, moved by r²SCAN's step from its k-point to the true top, and the gap of 3.9 eV is HSE06's by our DFT code. These values leave out spin–orbit coupling, which hardly changes the ground state's gap.", "As the Fermi level rises through the gap, the defect's charge goes from +1 to 0. (+1/0) lies 2.22 eV above the valence-band top and 1.66 eV below the conduction-band bottom. No negative state was found to be stable in the gap.", "Counting from the valence-band top, the study from r²SCAN's energies, in the same gap, has (+1/0) at 2.54 eV.", "At a charge of +1, it has 8 O at 2.45 to 2.87 Å, where Ba had 9 O at 2.75 to 3.15 Å (of which 1 O is now 3.61 Å away). At a charge of 0, with one unpaired electron and 87% of the atoms' spin on one V, it has 8 O at 2.35 to 2.89 Å, where Ba had 9 O at 2.75 to 3.15 Å (of which 1 O is now 3.75 Å away).", "At a charge of 0, HSE06 leaves a force of 0.9 eV/Å, net of any in the perfect cell, on an atom, so that state might gain up to some tenths of an eV by relaxing.", "Where La has a partly filled d or f shell, its levels are less sure, since its structures and spins come from semilocal functionals, and a hybrid too can misplace such a shell. At a charge of −1 the extra electrons spread widely from each of the search's usual starting structures that settled in PBEsol, whose conduction band lies too low. A DX centre isn't ruled out."], "on_the_method": {"known_error": "Twenty donors' levels were 0.13 eV from measured ones on average, but the eight deeper than 0.1 eV were 0.3 off and the worst 1.2."}}, "run_times": {"this_property": ["Our DFT code, r²SCAN single point (48 atoms, 12 k-points): 24 s on 4 vCPUs (AMD EPYC).", "Our DFT code, HSE06 single point with band energies (48 atoms, 12 k-points, bands at 1 k-point): 4.2 min on 32 vCPUs (AMD EPYC).", "Our DFT code, r²SCAN single point with band energies (48 atoms, 30 k-points, bands at 4 k-points): 15 s on 16 vCPUs (AMD EPYC).", "Our DFT code, r²SCAN DFPT Γ-point phonons, permittivity and Born charges with their ground state (48 atoms, 24 k-points, further k-points of its own for the field's response): 4.9 min on 16 vCPUs (AMD EPYC).", "pydefect, finite-size charge corrections, 10 runs: 2 to 3 s each on 4 vCPUs, summing to 22 s.", "Its runs, timed or not, include those on the perfect crystal, and the semilocal search for the defect's structures."]}}